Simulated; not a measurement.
{"formula": "Na3SF", "space_group": "Pnma", "property": "spin–orbit splittings at the band edges", "method": {"name": "r²SCAN with spin–orbit coupling", "program": "dft", "known_error": "In our tests on 11 semiconductors with no atom heavier than tellurium, r²SCAN's split-off energies were typically 5% under the measured ones (in Carrier and Wei, arXiv:cond-mat/0403409), while its gaps are usually too narrow, and its spin splittings have had only one test against measurement (Sakano et al., arXiv:1205.3005)."}, "notes": ["The bands, and so the gap, were made self-consistent with spin–orbit coupling, with no atom moved.", "The crystal has an inversion, which with time reversal keeps every level twofold, so no band's spins are split.", "Coordinates of k are in the reciprocal axes of the conventional cell.", "The remaining notes are on the crystal's structure and ground state.", "The gap in r²SCAN is typically 20 to 30% too narrow, by our tests."], "structure": {"cell": {"a": 6.334, "b": 8.808, "c": 6.204}, "sites": [["Na", "4c", 0.0161, 0.25, 0.0623], ["Na", "8d", 0.2078, 0.0339, 0.7067], ["S", "4c", 0.4577, 0.25, 0.9931], ["F", "4a", 0, 0, 0]], "relaxed_in": "r²SCAN", "starting_structure": "a calculated one from the Open Quantum Materials Database"}, "values": {"r²SCAN_gap_without_the_coupling_eV": 3.23, "r²SCAN_gap_with_the_coupling_eV": 3.23, "valence_top_at": "zone-boundary point k = (0.5, 0, 0.5)", "conduction_bottom_at": "Γ", "valence_spin_splitting_meV": 0, "valence_spin_splitting_coefficient_α_eV_Å": 0, "conduction_spin_splitting_meV": 0, "conduction_spin_splitting_coefficient_α_eV_Å": 0}, "ground_state": {"method": "r²SCAN", "program": "dft", "energy_above_hull_meV_per_atom": 38, "magnetic_order": "none"}, "notes_on_the_results": {"notes": ["Without the coupling, neither edge is a threefold level that lies clear of the other bands, so no split-off energy is given."]}, "run_times": {"this_property": ["r²SCAN+SOC single point with band energies (20 atoms, 36 k-points, with a search for the band edges over many further k-points): 24 s on 16 vCPUs (Intel Xeon)."]}}